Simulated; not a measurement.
{"formula": "C12H18Cl2N2O2", "space_group": "P-1", "property": "orbital make-up of the electronic states", "method": {"name": "r²SCAN+rVV10, with Löwdin's projections of the states", "program": "our DFT code", "known_error": "In our tests on 61 crystals, our DFT code and VASP agreed within 0.05 eV on a centre and 1 point on a share nine times in ten, but another choice of orbitals often changes a share by 10 to 60% of itself, and typically moves a centre by 0.1 eV, or by 0.3 for an early metal's d and 0.7 for a metal's p."}, "notes": ["Our DFT code projects the states on free atoms' orbitals, made orthogonal by Löwdin's method, and our own script averages over energy, so counts and shares are approximate.", "A shell's centre is the mean energy of the middle 80% of its filled states, over all its element's atoms, and its marks are the means around their 10% and 90% points. Its count includes its share of the bonds, so a formally empty shell has one too.", "Energies are from the valence-band top, and states are counted down to −12 eV. A shell may have gaps between its marks, so its centre is a mean and needn't be a level. Weight in a distant band can pull a mark far out, and the centre too.", "The shares of the highest filled and the lowest empty state are means over any states that are degenerate with them. Those within 0.3 eV can differ, since a flatter band nearby can outweigh that state.", "The rest of the states lies in shells that aren't named, such as most elements' outer s, or in no orbital, as between the atoms.", "The remaining notes are on the crystal's structure and ground state.", "In a crystal of molecules, the gap in r²SCAN+rVV10 was typically 35 to 45% narrower than by G₀W₀ in our tests."], "caution": "Some of these results are doubtful; see the notes after them.", "values": {"filled_shells": {"C 2p": {"electrons_per_atom": 2.8, "centre_eV": -5.13, "lower_mark_eV": -9.3, "upper_mark_eV": -1.6}, "H 1s": {"electrons_per_atom": 0.6, "centre_eV": -5.73, "lower_mark_eV": -9.1, "upper_mark_eV": -3.5}, "O 2p": {"electrons_per_atom": 5.0, "centre_eV": -3.23, "lower_mark_eV": -6.9, "upper_mark_eV": -0.8}, "N 2p": {"electrons_per_atom": 2.8, "centre_eV": -6.12, "lower_mark_eV": -10.2, "upper_mark_eV": -2.2}, "Cl 3p": {"electrons_per_atom": 5.7, "centre_eV": -0.44, "lower_mark_eV": -1.1, "upper_mark_eV": -0.1}}, "shares_within_0.3_eV_of_the_valence_band_top_percent": {"Cl 3p": 90, "C 2p": 6, "O 2p": 2, "H 1s": 1, "the rest": 2}, "shares_within_0.3_eV_of_the_conduction_band_bottom_percent": {"C 2p": 70, "N 2p": 24, "H 1s": 3, "Cl 3p": 1, "the rest": 3}, "shares_of_the_highest_filled_state_percent": {"Cl 3p": 83, "C 2p": 13, "O 2p": 1, "H 1s": 1, "N 2p": 1, "the rest": 1}, "shares_of_the_lowest_empty_state_percent": {"C 2p": 70, "N 2p": 24, "H 1s": 3, "the rest": 3}}, "structure": {"cell": {"a": 6.824, "b": 9.659, "c": 10.985, "alpha": 107.18, "beta": 98.19, "gamma": 93.63}, "sites": [["C", "2i", 0.0114, 0.2235, 0.2991], ["C", "2i", 0.0214, 0.0802, 0.3016], ["C", "2i", 0.0575, 0.1873, 0.8082], ["C", "2i", 0.0779, 0.0444, 0.808], ["C", "2i", 0.1074, 0.3378, 0.4023], ["C", "2i", 0.1334, 0.0599, 0.4109], ["C", "2i", 0.1388, 0.3024, 0.9153], ["C", "2i", 0.1927, 0.024, 0.9165], ["C", "2i", 0.2236, 0.1781, 0.5124], ["C", "2i", 0.2734, 0.1428, 0.0206], ["C", "2i", 0.2952, 0.4381, 0.6206], ["C", "2i", 0.3105, 0.4031, 0.1354], ["H", "2i", 0.0271, 0.7868, 0.2719], ["H", "2i", 0.0718, 0.7506, 0.7817], ["H", "2i", 0.1089, 0.451, 0.4046], ["H", "2i", 0.1263, 0.4158, 0.922], ["H", "2i", 0.1538, 0.9526, 0.4197], ["H", "2i", 0.2205, 0.9168, 0.9227], ["H", "2i", 0.1791, 0.4458, 0.1726], ["H", "2i", 0.1957, 0.4536, 0.6919], ["H", "2i", 0.3091, 0.1685, 0.6001], ["H", "2i", 0.3128, 0.5355, 0.5908], ["H", "2i", 0.3625, 0.1351, 0.1079], ["H", "2i", 0.3788, 0.7923, 0.2884], ["H", "2i", 0.3947, 0.4867, 0.1097], ["H", "2i", 0.3913, 0.7849, 0.1466], ["H", "2i", 0.4028, 0.365, 0.2051], ["H", "2i", 0.4072, 0.8179, 0.6259], ["H", "2i", 0.4389, 0.4128, 0.66], ["H", "2i", 0.5022, 0.9662, 0.7245], ["O", "2i", 0.4541, 0.8351, 0.2366], ["O", "2i", 0.4779, 0.8621, 0.7139], ["N", "2i", 0.2093, 0.3145, 0.5071], ["N", "2i", 0.2425, 0.2788, 0.0192], ["Cl", "2i", 0.2471, 0.6694, 0.9531], ["Cl", "2i", 0.2521, 0.7025, 0.4244]], "relaxed_in": "r²SCAN+rVV10", "starting_structure": "a measured one from the Crystallography Open Database"}, "ground_state": {"method": "r²SCAN+rVV10", "program": "our DFT code", "energy_above_hull_meV_per_atom": 176, "magnetic_order": "none"}, "notes_on_the_results": {"notes": ["What a shell has below the lowest energy that is counted, as in the 2s bands of N, O and F, is left out, so its count can be short. That limit may run through a band here, so the marks and centres of N 2p may depend on it.", "The remaining notes are on the crystal's structure and ground state.", "Its volume ends 5% smaller than in the measured structure from which it began. The calculation leaves out thermal and zero-point expansion."]}, "run_times": {"this_property": ["Our DFT code, r²SCAN+rVV10 single point with density of states (72 atoms, 36 k-points, 324-point k-mesh for the density of states): 4.8 min on 16 vCPUs (Intel Xeon)."]}}